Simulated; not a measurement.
{"subject": "Segregation of Nb to the coincidence interface of Ru(0001) with β-Si3N4(0001)", "series": ["Guests at the coincidence interface of Ru(0001) with β-Si3N4(0001), in which the guest changes", "Nb at the interfaces of Ru (hcp), in which the other material or the faces that meet changes"], "method": "Plane-wave PAW r²SCAN, at a cutoff of 510 eV, with no spin–orbit coupling, zero-point energy or entropy. The periodic cell has 318 sites and one guest for every 1.58 nm² of the interface, 13.5 Å from its images. Its size is fixed, and its second interface, whose atoms are held, is 12.5 Å away across the Ru. The learned potential PET-MAD proposed forms at the interface from 33 starts. r²SCAN relaxed 7 of those forms, mostly the likeliest to be lowest. The perfect crystal, in a cell of 96 sites, was searched likewise. The starts had the guest both on sites and in holes, and an atom that it replaces goes to the perfect crystal. A guest beside a vacancy wasn't tried, and a large one may lie lower there. Nor was it tried on the sites of the Si3N4 or inside that, where it may lie lower. Relaxations ran to 0.015 eV/Å, looser than the program's default, on 2 k-points with a Gaussian smearing of 0.25 eV. Each energy is a single point on 16 k-points, at a smearing of 0.15 eV, with a search for lower electronic states, extrapolated to no smearing. In those the program solves a few k-points and interpolates to the rest, which isn't its default, and the search's trials take a coarser mesh. The other cells' meshes are about as dense. The other methods are such single points on r²SCAN's lowest structures, scaled to their own volume of Ru: PBEsol (480 eV, lengths × 0.9954) and RPBE (480 eV, lengths × 1.0116). Neighbours are an element's atoms up to 1.25 times as far as its nearest. A segregation energy is a form's energy less that of the guest's lowest form in the perfect crystal, so a negative one means that the interface binds it. Whether the guest would dissolve or precipitate isn't tested.", "known_errors": "In our tests on 6 cases at interfaces, twice the area moved the lowest segregation energy by 0.04 eV on average (8% of the mean size, and at most 0.11 eV), and the change in the work of separation by 0.07 eV on average (8% of the mean size, and at most 0.18 eV). Harder searches on other potentials found a form over 0.05 eV lower, in the bulk or at the interface, in none of 20 random cases, and on the faces in 4 of 20. None of those tests had a compound wire or SiO2. ", "lab_check": "Too few measurements could be compared to pass or fail our segregation energies at interfaces. Against the only one, a loosely measured enthalpy at Al's interface with Al₂O₃, r²SCAN bound the guest too weakly, by 57% of the measured size.", "clean_interface": {"method": "r²SCAN", "surface_cells_of_wire_and_partner": [25, 3], "angle_between_their_shortest_lattice_vectors_deg": 30.0, "wire_strain_percent": 0, "partner_principal_strains_percent": [2.6, 2.6], "wire_thickness_A": 12.5, "partner_thickness_A": 12.0, "wire_atoms_in_a_full_layer": 25, "wire_atoms_added_at_the_interface": 0, "wires_outer_layers": [{"atoms": 25, "spacing_from_the_partners_first_layer_A": 2.01}], "pairs_across_the_interface": {"Ru-N": {"shortest_A": 2.09, "within_2.6_A": {"pairs_per_nm2": 11.4, "mean_A": 2.26}}, "Ru-Si": {"shortest_A": 2.3, "within_3.08_A": {"pairs_per_nm2": 17.1, "mean_A": 2.69}}}, "work_of_separation_J_m2": 2.63, "work_of_parting_one_layer_within_the_wire_J_m2": 5.14, "found_by": "learned potentials' searches over translations and the number of the wire's atoms, with the lowest forms relaxed in r²SCAN. The orientation and termination were chosen, and the interface was kept sharp."}, "in_the_perfect_crystal": [{"form": "in place of Ru", "r²SCAN": {"site_without_the_guest": {"neighbours": "12 Ru at a mean 2.67 Å", "Voronoi_volume_A3": 13.5}, "guest_to_neighbours_A": {"Ru": [2.67, 2.67, 2.67, 2.67, 2.68, 2.68, 2.74, 2.74, 2.74, 2.74, 2.74, 2.74]}, "guest_Voronoi_volume_A3": 14.0, "largest_move_of_the_host_A": 0.04, "guest_Bader_charge_e": 1.32, "guest_Hirshfeld_moment_muB": 0.0}, "PBEsol": {"guest_Hirshfeld_moment_muB": 0.0}, "RPBE": {"guest_Hirshfeld_moment_muB": 0.0}}], "at_the_interface": [{"form": "in place of Ru, 1.0 Å from the plane", "such_places_per_nm2": 1.89, "r²SCAN": {"site_without_the_guest": {"neighbours": "1 N at a mean 2.15 Å and 9 Ru at a mean 2.68 Å", "Voronoi_volume_A3": 14.2}, "guest_to_neighbours_A": {"N": [2.07], "Ru": [2.67, 2.67, 2.73, 2.77, 2.77, 2.82, 2.84, 2.85, 2.87]}, "guest_Voronoi_volume_A3": 15.2, "largest_move_of_the_host_A": 0.14, "guest_Bader_charge_e": 1.49, "guest_Hirshfeld_moment_muB": 0.0, "segregation_energy_eV": -1.17}, "PBEsol": {"guest_Hirshfeld_moment_muB": 0.0}, "RPBE": {"guest_Hirshfeld_moment_muB": 0.0}}, {"form": "in place of Ru, 0.9 Å from the plane", "such_places_per_nm2": 1.89, "r²SCAN": {"site_without_the_guest": {"neighbours": "1 N at a mean 2.19 Å and 9 Ru at a mean 2.68 Å", "Voronoi_volume_A3": 14.1}, "guest_to_neighbours_A": {"N": [2.11], "Ru": [2.68, 2.71, 2.74, 2.74, 2.75, 2.78, 2.78, 2.78, 2.78]}, "guest_Voronoi_volume_A3": 14.7, "largest_move_of_the_host_A": 0.12, "guest_Bader_charge_e": 1.48, "guest_Hirshfeld_moment_muB": 0.0, "segregation_energy_eV": -1.0}}, {"form": "in place of Ru, 1.0 Å from the plane (the roomiest site)", "such_places_per_nm2": 1.89, "r²SCAN": {"site_without_the_guest": {"neighbours": "9 Ru at a mean 2.66 Å, 4 N at a mean 3.35 Å and 2 Si at a mean 3.29 Å", "Voronoi_volume_A3": 15.1}, "guest_off_that_site_A": 0.36, "guest_to_neighbours_A": {"N": [2.55, 2.81], "Ru": [2.64, 2.67, 2.7, 2.73, 2.77, 2.84, 2.86, 2.87, 2.95], "Si": [2.92, 3.3, 3.62]}, "guest_Voronoi_volume_A3": 15.2, "largest_move_of_the_host_A": 0.28, "guest_Bader_charge_e": 1.37, "guest_Hirshfeld_moment_muB": 0.0, "segregation_energy_eV": -0.81}}, {"form": "in place of Ru, 1.0 Å from the plane", "such_places_per_nm2": 1.89, "r²SCAN": {"site_without_the_guest": {"neighbours": "1 N at a mean 2.49 Å, 9 Ru at a mean 2.68 Å and 1 Si at a mean 2.62 Å", "Voronoi_volume_A3": 14.9}, "guest_to_neighbours_A": {"N": [2.35], "Ru": [2.57, 2.66, 2.71, 2.71, 2.72, 2.79, 2.8, 2.86, 2.9], "Si": [2.69]}, "guest_Voronoi_volume_A3": 15.4, "largest_move_of_the_host_A": 0.17, "guest_Bader_charge_e": 1.36, "guest_Hirshfeld_moment_muB": 0.0, "segregation_energy_eV": -0.78}}, {"form": "in place of Ru, 1.0 Å from the plane", "such_places_per_nm2": 0.63, "r²SCAN": {"site_without_the_guest": {"neighbours": "9 Ru at a mean 2.62 Å and 4 N at a mean 3.22 Å", "Voronoi_volume_A3": 15.0}, "guest_off_that_site_A": 0.32, "guest_to_neighbours_A": {"Ru": [2.64, 2.65, 2.65, 2.76, 2.76, 2.76, 2.77, 2.77, 2.77], "N": [2.85, 3.0, 3.01, 3.01], "Si": [3.52, 3.52, 3.52, 4.1, 4.1, 4.11]}, "guest_Voronoi_volume_A3": 15.4, "largest_move_of_the_host_A": 0.09, "guest_Bader_charge_e": 1.35, "guest_Hirshfeld_moment_muB": 0.0, "segregation_energy_eV": -0.76}}, {"form": "in place of Ru, 1.0 Å from the plane (the tightest site)", "such_places_per_nm2": 1.89, "r²SCAN": {"site_without_the_guest": {"neighbours": "1 N at a mean 2.09 Å, 1 Si at a mean 2.44 Å and 9 Ru at a mean 2.68 Å", "Voronoi_volume_A3": 12.8}, "guest_to_neighbours_A": {"N": [2.03], "Si": [2.57], "Ru": [2.62, 2.63, 2.65, 2.68, 2.7, 2.79, 2.83, 2.84, 2.93]}, "guest_Voronoi_volume_A3": 13.5, "largest_move_of_the_host_A": 0.18, "guest_Bader_charge_e": 1.47, "guest_Hirshfeld_moment_muB": 0.0, "segregation_energy_eV": -0.6}}], "lowest_form": {"segregation_energy_eV": {"r²SCAN": -1.17, "PBEsol": -1.11, "RPBE": -1.05}, "agreement": "The methods agree on the sign. In r²SCAN, PBEsol and RPBE the interface binds the guest. They span 0.12 eV, or 10% of the largest."}, "cohesion": {"method": "The cell is parted between its two materials by 13 Å of vacuum, with a dipole correction, and relaxed. The change in the work of separation is the guest's energy on the faces less that in its lowest form at the interface (Rice and Wang's measure), so a positive one strengthens it and a negative one embrittles it. This is ideal brittle parting, with no plasticity, and it matters only as far as the guest gathers there. r²SCAN relaxed 5 of the potential's forms on the faces. The two materials stay joined at the cell's second interface.", "lab_check": "This sort missed its lab check, of the sign of a guest's effect on adhesion. With the guest in the lowest form that counted on either face, r²SCAN (in some cases r²SCAN+rVV10) had the right sign in 12 of 13 cases where it lowers a measured adhesion, and in 6 of 11 where it raises one (3 of 11 before we found values on oxides' faces unsound, and stopped counting them). With the guest kept on the wire's face those were 9 of 13 and 9 of 11. Most of the measurements are loose, and a bare face can be far more reactive than a real one.", "doubts": ["Some of these results are doubtful; see the notes after them."], "with_the_guest_on_the_face_of_the_wire": {"form": "in place of Ru, in the outermost plane of the face of Ru", "r²SCAN": {"site_without_the_guest": {"neighbours": "9 Ru at a mean 2.66 Å"}, "guest_to_neighbours_A": {"Ru": [2.64, 2.65, 2.66, 2.76, 2.76, 2.76, 2.76, 2.77, 2.77]}, "largest_move_of_the_host_A": 0.07, "guest_Bader_charge_e": 1.17, "guest_Hirshfeld_moment_muB": 0.0, "change_in_work_function_eV": -0.04, "segregation_energy_eV": -0.54}, "PBEsol": {"guest_Hirshfeld_moment_muB": 0.0}, "RPBE": {"guest_Hirshfeld_moment_muB": 0.0}, "change_in_work_of_separation_eV_per_guest": {"r²SCAN": 0.63, "PBEsol": 0.54, "RPBE": 0.64}, "at_this_coverage": {"r²SCAN": {"J_m2": 0.06, "percent_of_the_clean_work": 2.4}}, "agreement": "The methods agree on the sign. In r²SCAN, PBEsol and RPBE it raises the work of separation of the interface. They span 0.10 eV, or 16% of the largest."}, "with_the_guest_on_the_face_of_the_other_material": {"form": "added, in the outermost plane of the face of Si3N4", "r²SCAN": {"guest_to_neighbours_A": {"N": [2.08, 2.09, 2.2], "Si": [2.56, 2.86, 2.99, 3.07]}, "largest_move_of_the_host_A": 1.3, "guest_Bader_charge_e": 1.81, "guest_Hirshfeld_moment_muB": 1.02, "change_in_work_function_eV": -0.07, "segregation_energy_eV": -0.08}, "PBEsol": {"guest_Hirshfeld_moment_muB": 0.94}, "RPBE": {"guest_Hirshfeld_moment_muB": 1.0}, "change_in_work_of_separation_eV_per_guest": {"r²SCAN": 1.09, "PBEsol": 1.0, "RPBE": 1.22}, "at_this_coverage": {"r²SCAN": {"J_m2": 0.11, "percent_of_the_clean_work": 4.2}}, "agreement": "The methods agree on the sign. In r²SCAN, PBEsol and RPBE it raises the work of this parting, which isn't the easiest. They span 0.22 eV, or 18% of the largest."}, "notes_on_the_results": {"doubts": ["So its faces are metastable, and the value of a guest that disturbs them is unsure by up to about 0.7 eV.", "The bare Si3N4 is rough and soft. "]}}, "structure": {"about": "The lowest form at the interface, relaxed in r²SCAN, in Å, from the guest outwards. The interface is normal to z.", "cell": [[13.522, 0.0, 0.0], [-6.761, 11.71, 0.0], [0.0, 0.0, 24.551]], "atoms": "Nb 0.00 0.00 0.00; N -0.31 -0.98 1.79; Ru -1.34 -2.29 -0.24; Ru 2.64 0.01 -0.44; Ru -2.69 0.00 -0.47; Ru 1.37 2.40 -0.24; Ru -1.45 2.35 -0.25; Ru 1.46 -2.39 -0.32; Ru -0.03 1.56 -2.37; Ru 1.30 -0.80 -2.41; Ru -1.32 -0.80 -2.42; Si 0.35 -2.57 1.77; Si -0.75 -0.06 3.17; N -0.01 1.54 3.03; Si 2.89 -0.69 1.73; N 2.11 -2.31 1.82; Si -3.38 0.11 1.73; N 2.34 2.51 1.68; Ru 2.64 1.60 -2.39; Ru -0.02 -3.13 -2.34; Si 1.75 1.71 3.09; Ru -2.72 1.56 -2.41; N 2.45 0.12 3.20; N -2.47 0.11 3.21; N -2.02 3.10 1.68; Si -1.04 2.98 3.09; Ru -0.02 0.00 -4.49; Ru 3.93 2.30 -0.23; Ru -0.04 4.62 -0.45; Ru -4.06 -2.27 -0.20; N -0.09 -3.45 3.17; N -0.25 -0.94 4.59; Ru -4.14 2.22 -0.34; Ru -2.71 -3.10 -2.31; Ru 0.00 -4.75 -0.30; Ru -1.42 3.85 -2.41; Ru 4.13 -2.35 -0.18; Ru 1.33 3.88 -2.41; Ru 4.05 -0.81 -2.40; Ru 2.74 -3.18 -2.36; Ru -4.11 -0.82 -2.41; N -4.51 -1.24 1.67; N -4.39 1.61 1.80; N 4.63 -0.97 1.67; Ru 2.68 0.00 -4.48; Si 3.28 -3.67 1.77; Si -3.73 3.26 1.76; Ru 1.33 -2.38 -4.50; Ru -2.73 -0.01 -4.49; Ru 1.32 2.33 -4.52; Ru -1.36 -2.36 -4.50; Ru -1.37 2.32 -4.52; Si 0.47 -2.57 4.58; Ru 5.31 -0.04 -0.20; Ru -2.61 -4.63 -0.27; Ru -2.67 4.62 -0.24; N -0.02 4.38 3.19; Si 3.34 3.90 1.75; Ru 2.62 4.79 -0.33; Si 0.44 5.18 1.72; Ru -5.49 -0.10 -0.18; Si 2.96 -0.76 4.59; Ru 2.68 -4.85 -0.27; N 2.23 -2.37 4.56; N -2.22 -4.87 1.77; N 2.24 2.58 4.54; Si -3.50 0.11 4.60; N -2.05 2.98 4.54; N 2.29 -5.07 1.77; Si -1.12 -4.88 3.08; Ru 5.34 1.54 -2.31; N 2.24 5.30 1.80; Si -0.74 -0.07 6.01; Ru 4.04 3.89 -2.35; Ru -1.38 -5.47 -2.34; Ru 1.34 -5.49 -2.34; Ru -4.09 3.89 -2.35; N -0.02 1.54 5.97; Ru -5.50 1.51 -2.35; Si -5.04 -2.15 3.06; Si -3.93 -4.71 1.78; Si 1.74 1.73 5.98; Ru 4.03 2.34 -4.48; Ru -0.03 4.67 -4.48; Ru 4.05 -2.37 -4.46; Ru -0.02 -4.69 -4.46; Ru -4.08 -2.36 -4.47; Ru -4.10 2.33 -4.48; N 2.47 0.12 6.03; Si 5.69 -0.97 3.06; N -2.50 0.10 6.04; Si -6.16 1.28 1.78; N 4.32 -3.75 3.17; N -4.53 -1.33 4.55; N -4.37 -3.77 3.17; N 4.72 -0.93 4.54; N -4.53 1.55 4.56; Ru 5.38 -3.17 -2.29; N 4.33 3.96 3.15; N -4.29 4.09 3.15; Si -3.81 3.17 4.56; Si -1.06 2.97 5.98; Si 3.28 -3.80 4.59; Ru 1.31 -0.81 -6.64; Ru -0.03 1.55 -6.65; Ru -1.37 -0.80 -6.65; Si 3.29 4.01 4.56; N -0.04 -3.41 6.01; N -2.06 -4.85 4.56; Ru 5.39 -0.01 -4.47; Si 0.49 5.27 4.59; Ru -2.72 -4.68 -4.47; Ru 2.69 4.69 -4.49; Ru 2.70 -4.71 -4.47; Ru -2.74 4.67 -4.49; Ru -5.45 -0.02 -4.47; Ru 6.71 -0.78 -2.29; Ru 6.74 -2.36 -0.30; Ru -5.49 4.67 -0.29; Ru 4.05 -5.51 -2.31; Ru 5.45 -4.75 -0.20; N 2.24 -5.21 4.56; Ru -6.91 2.39 -0.27; Ru -0.03 -3.12 -6.62; Ru 2.68 1.55 -6.64; Ru -2.74 1.56 -6.63; N 2.24 5.45 4.56; N -0.03 4.41 6.02; N -6.76 0.43 3.17; N -0.26 -0.94 7.43; Si -3.81 -4.64 4.59; N -6.87 2.84 1.77; N 6.74 -2.36 2.96; Si -1.07 -4.85 5.99; Ru 2.67 -3.14 -6.62; Ru 1.34 3.89 -6.64; Ru 4.03 -0.79 -6.65; Ru -2.73 -3.14 -6.63; Ru -1.39 3.89 -6.65; Ru -4.08 -0.80 -6.65; Si 6.06 -3.97 3.06; Si 0.48 -2.55 7.44; Si -6.29 1.35 4.59; Si 2.95 -0.75 7.47; Si -5.03 -2.17 5.99; N 2.23 -2.36 7.48; N 2.25 2.58 7.41; Ru -6.80 3.88 -2.34; Si -5.03 5.69 3.07; Si -3.49 0.11 7.47; N -2.05 2.99 7.41; N 4.27 -3.81 6.03; N -4.29 -3.78 6.03; Si 5.70 -0.94 5.98; N 6.59 -4.88 1.67; N 4.27 4.00 6.00; N -4.29 4.03 6.00; Ru 5.38 -4.69 -4.47; Ru -5.44 4.67 -4.47; Ru 6.74 -2.35 -4.51; Ru -6.80 2.32 -4.46; Ru 4.01 3.88 -6.63; Ru 5.38 1.54 -6.63; Ru 1.33 -5.47 -6.62; Ru -4.07 3.87 -6.63; Ru -5.43 1.56 -6.62; Ru -1.39 -5.48 -6.62; Ru -0.03 -0.06 -8.79; N -4.52 -1.33 7.43; N 4.71 -0.92 7.43; N -6.99 2.96 4.56; N -4.53 1.54 7.48; Si -0.74 -0.07 8.85; Si -7.43 3.79 3.07; Si -3.82 3.16 7.44; Ru 6.73 -5.46 -2.40; Ru 8.12 -3.12 -2.29; Si 3.28 -3.79 7.47; N -0.02 1.54 8.87; Si 3.27 4.02 7.44; N -2.06 -4.82 7.43; Ru 5.37 -3.14 -6.63; N -6.80 0.50 6.03; Ru 2.66 -0.03 -8.71; Ru -2.72 0.01 -8.72; Si 0.47 5.26 7.47; Si 1.73 1.73 8.84; N -6.78 5.44 3.00; Ru 1.37 2.35 -8.80; Ru -1.39 -2.37 -8.79; Ru 1.30 -2.34 -8.82; Ru -1.41 2.35 -8.80; N 2.45 0.12 8.91; N -2.50 0.11 8.92; Ru 8.05 -4.60 -0.17; N 6.51 -4.83 4.54; N 6.74 -2.36 5.97; N 2.25 -5.23 7.43; Si 6.03 -3.98 5.98; Ru -8.11 4.71 -0.29; Si -1.06 2.97 8.84; Ru 6.73 -0.78 -6.63; Ru 4.03 -5.48 -6.63; N -0.02 -3.40 8.87; N 2.23 5.45 7.47; Si -3.82 -4.65 7.47; Si -5.02 5.64 5.98; Si -6.29 1.35 7.47; Ru -0.04 -4.68 -8.69; Ru 0.00 4.65 -8.71; Ru 3.99 -2.32 -8.75; N -0.03 4.40 8.91; Ru -4.07 -2.34 -8.78; Ru 4.05 2.32 -8.79; Ru -4.05 2.34 -8.82; Si -1.06 -4.83 8.86; Ru -6.78 3.87 -6.62; Ru -5.38 0.00 -8.75; Ru 5.36 -0.02 -8.78; N -0.21 -0.95 10.25; Ru 2.70 -4.68 -8.77; Ru -2.75 -4.69 -8.77; Ru 2.68 4.64 -8.82; Si -7.49 3.82 5.98; Ru -2.74 4.68 -8.79; Ru 8.09 -4.68 -4.46; Ru -8.14 4.67 -4.47; Si -5.03 -2.17 8.87; N -6.78 5.44 5.98; Si 5.69 -0.93 8.86; N 4.27 -3.80 8.92; N -4.30 -3.78 8.92; N 4.25 4.02 8.87; N -4.31 4.01 8.86; N -7.02 2.96 7.43; Si 0.50 -2.56 10.32; N 2.23 2.63 10.25; Si 2.92 -0.74 10.39; N -2.09 2.95 10.25; Ru -0.03 1.54 -10.77; Ru 8.10 -3.15 -6.63; Ru 6.73 -5.48 -6.65; N 2.25 -2.36 10.45; Si -3.48 0.13 10.39; Ru -1.45 -0.86 -10.85; N 6.50 -4.84 7.43; Ru 1.35 -0.78 -10.94; Ru 9.44 -5.41 -2.35; N -6.80 0.50 8.92; Ru -5.41 4.68 -8.69; Ru 6.74 -2.36 -8.74; N -4.51 -1.27 10.26; Ru 2.77 1.51 -10.85; N 4.65 -0.94 10.26; Ru -6.78 2.30 -8.77; Ru -0.04 -3.15 -10.87; Ru 5.40 -4.72 -8.78; Ru -2.72 1.51 -10.94; N 6.74 -2.36 8.89; Si 6.02 -3.98 8.86; Si -3.84 3.14 10.32; N -4.55 1.52 10.45; N -2.09 -4.83 10.26; Si 3.30 -3.80 10.40; Si 3.26 4.05 10.32; Ru 2.67 -3.12 -10.82; Si -5.02 5.63 8.85; Ru -1.39 3.98 -10.85; Si 0.48 5.24 10.39; Ru 4.04 -0.79 -10.92; Ru 1.29 3.90 -10.94; Ru -4.08 -0.81 -10.92; Ru -2.82 -3.20 -10.89; Si -0.66 -0.11 11.68; N 2.24 -5.19 10.26; N -0.03 1.54 11.63; Si 1.72 1.82 11.68; Si -3.82 -4.62 10.40; N 2.22 5.47 10.45; N 2.37 0.15 11.83; N -2.43 0.16 11.83; Si -1.13 2.92 11.68; Ru 1.35 -5.44 -10.72; Ru -1.42 -5.48 -10.72; N -0.06 -3.43 11.65; Ru -5.41 1.54 -10.82; Si -7.51 3.83 8.85; Ru 4.05 3.88 -10.87; Si -6.32 1.34 10.40; Ru -4.09 3.90 -10.87; Ru 5.48 1.49 -10.89; Ru 5.33 -3.08 -10.73; N -6.78 5.45 8.88; N -0.02 4.32 11.83; Si -1.07 -4.80 11.66; Ru 6.81 -0.78 -10.73; N -6.99 2.95 10.26; Ru 9.44 -5.49 -6.62; Ru -8.14 4.64 -8.69; Ru 4.03 -5.38 -10.89; Ru 8.08 -4.75 -8.75; Si -4.96 -2.06 11.73; Si 5.56 -0.93 11.73; N -4.16 -3.63 11.82; N 4.30 4.00 11.65; N -4.31 4.06 11.65; N 6.55 -4.87 10.26; N 4.32 -4.00 11.82; Ru -6.77 3.84 -10.72; N 6.73 -2.36 11.66; N -7.00 0.55 11.82; Ru 8.06 -3.21 -10.73; Si 6.08 -4.09 11.73; Si -4.99 5.62 11.66; Ru 6.72 -5.47 -10.92; Si -7.54 3.81 11.66; N -6.79 5.45 11.66; Ru 9.43 -5.50 -10.82"}, "run_times": ["relaxations with the learned potential PET-MAD, which propose the guest's sites, 3 runs (96 to 318 atoms): 211 to 527 s each on 16 vCPUs (AMD EPYC).", "r²SCAN relaxation, 4 runs (96 to 97 atoms): 80 to 1,647 s each on 8 vCPUs (AMD EPYC, Intel Xeon).", "r²SCAN single point, with a search for lower electronic states, in the DFT code, 2 runs (96 atoms): 664 to 738 s each on 8 vCPUs (AMD EPYC).", "PBEsol stresses of the perfect crystal, for its lattice, in the DFT code (2 atoms): 13 s on 16 vCPUs (AMD EPYC).", "PBEsol single point, with a search for lower electronic states, in the DFT code, 2 runs (96 atoms): 578 to 1,035 s each on 8 vCPUs (AMD EPYC, Intel Xeon).", "RPBE stresses of the perfect crystal, for its lattice, in the DFT code (2 atoms): 13 s on 16 vCPUs (AMD EPYC).", "RPBE single point, with a search for lower electronic states, in the DFT code, 2 runs (96 atoms): 388 to 588 s each on 8 vCPUs (AMD EPYC).", "r²SCAN relaxation, 9 runs (318 to 319 atoms): 439 to 1,758 s each on 16 vCPUs (AMD EPYC, Intel Xeon, Intel Xeon 6975P-C).", "r²SCAN single point, with a search for lower electronic states, in the DFT code, 2 runs (318 atoms): 98 to 161 s each on one H200.", "r²SCAN single point, with a search for lower electronic states, in the DFT code, 9 runs (318 to 319 atoms): 103 to 162 s each on one H100.", "PBEsol single point, with a search for lower electronic states, in the DFT code, 3 runs (318 to 319 atoms): 55 to 85 s each on one H100.", "PBEsol single point, with a search for lower electronic states, in the DFT code, 2 runs (318 atoms): 62 to 79 s each on one H200.", "RPBE single point, with a search for lower electronic states, in the DFT code, 3 runs (318 to 319 atoms): 59 to 84 s each on one H100.", "RPBE single point, with a search for lower electronic states, in the DFT code, 2 runs (318 atoms): 68 to 84 s each on one H200.", "r²SCAN relaxation (318 atoms): 30 s on one H200.", "r²SCAN relaxation, 9 runs (318 to 319 atoms): 20 to 64 s each on one H100."]}